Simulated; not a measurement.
{"material": "amorphous LaNbO₄ on GaN", "family": "amorphous insulators on GaN and silicon carbide", "design": {"channel": "GaN", "host": "Nb", "guest": "La", "share": 0.5, "nitrogen": 0}, "what": "one periodic stack of amorphous LaNbO₄ and GaN(0001), with two interfaces", "formula": "Ga120La17Nb17H18N120O77", "method": "Quenched from the melt with the learned potential PET-MAD, and partly relaxed in r²SCAN with the channel's inner planes held. The barriers use this stack's line-up, HSE06 edges for the channel, and dielectric-dependent PBE0 edges for the vibrating glass. The channel is two mirrored halves, whose backs are capped with hydrogen and face each other across a gap.", "check_against_measurements": {"summary": "Barriers for holes were compared with 18 photoemission values from three groups, mostly of simple oxides on GaN. A change of insulator within one group's values was 0.63 eV off, against 1.03 eV for predicting no change, but among the metal oxides alone it was hardly better than predicting no change. Barriers for electrons failed the same check (1.6 eV off, no better than no change), and oxynitrides, the interface's own dipole and the other properties are unchecked.", "properties": {"barrier for holes": {"bar": "missed, with an error in a change of 0.63 eV, where 0.5 was allowed and predicting no change gives 1.03", "least_change_taken_as_resolved": "0.65 eV"}}, "failed": {"barrier for electrons": "an error in a change of 1.63 eV, against a bar of 0.50 and 1.60 for predicting no change"}}, "known_limit": "Against 12 measured cases on GaN and SiC, ten of this method's conduction edges were within about 0.8 eV, as often high as low. MgO's was about 3 eV too low, and that of an oxide of Al and Ti 1.5 eV too high. So a change in the barrier for electrons between insulators was no better than predicting none.", "caveats": ["By our own rule, a cell is partly crystallised if its cations' strongest Bragg peak is over half a perfect crystal's. Glassy ones have 0.15 to 0.4 of it, and some lie between.", "The hybrid's gaps of these glasses can miss those of real films by about 2 eV either way. Silica's is 9.9 eV against a measured 8.9 (Afanas'ev and Stesmans, 2000), and MgO's barriers on GaN are 2.3 eV for holes and 0.1 for electrons, against a measured 1.2 and 2.8 (Supardan and colleagues, 2019)."], "against_photoemission": "This very pair wasn't compared. In the check's La₂O₃ on GaN, the barrier for holes is 0.97 eV below one group's measured value. This design may miss by another amount.", "quench_ps": 13.8, "partly_crystallised": false, "strongest_bragg_peak_of_the_cations": 0.239, "barriers_ev": {"electrons": 1.034, "holes": 1.173}, "r2scan_gap_at_one_k_point_ev": 2.415, "largest_force_left_ev_angstrom": 0.226, "structure_from_learned_potential": {"lattice_angstrom": [[9.567, 5.524, 0.0], [-9.567, 5.524, 0.0], [0.0, 0.0, 47.188]], "sites_fractional": [["Ga", 0.0025, 0.4983, 0.592], ["Ga", 0.1668, 0.8334, 0.5956], ["Ga", 0.9995, 0.9956, 0.5953], ["Ga", 0.1692, 0.331, 0.5943], ["Ga", 0.3321, 0.6653, 0.5931], ["Ga", 0.3329, 0.1608, 0.5946], ["Ga", 0.5036, 0.5077, 0.5945], ["Ga", 0.6736, 0.836, 0.5948], ["Ga", 0.4983, 0.9975, 0.5959], ["Ga", 0.6612, 0.3317, 0.5957], ["Ga", 0.8371, 0.6644, 0.5946], ["Ga", 0.8363, 0.1654, 0.5958], ["N", 0.1667, 0.6683, 0.5807], ["N", 0.3337, 0.9963, 0.5806], ["N", 0.1662, 0.1633, 0.582], ["N", 0.3322, 0.4991, 0.5804], ["N", 0.5019, 0.8318, 0.5819], ["N", 0.4969, 0.3339, 0.5813], ["N", 0.6739, 0.67, 0.581], ["N", 0.8378, 0.0023, 0.5806], ["N", 0.6671, 0.1653, 0.583], ["N", 0.8324, 0.495, 0.5812], ["N", 0.0015, 0.8321, 0.5809], ["N", 0.0019, 0.3301, 0.5808], ["Ga", 0.1669, 0.6678, 0.5392], ["Ga", 0.3333, 0.9993, 0.5396], ["Ga", 0.1665, 0.1659, 0.54], ["Ga", 0.3332, 0.4996, 0.5393], ["Ga", 0.5007, 0.8337, 0.54], ["Ga", 0.4995, 0.3334, 0.54], ["Ga", 0.6679, 0.6674, 0.5397], ["Ga", 0.8342, 0.0005, 0.5397], ["Ga", 0.6668, 0.1665, 0.5405], ["Ga", 0.8325, 0.4992, 0.5396], ["Ga", 0.0004, 0.8334, 0.5397], ["Ga", 0.0, 0.332, 0.5394], ["N", 0.0, 0.5, 0.526], ["N", 0.1667, 0.8333, 0.526], ["N", 0.0, 0.0, 0.526], ["N", 0.1667, 0.3333, 0.526], ["N", 0.3333, 0.6667, 0.526], ["N", 0.3333, 0.1667, 0.526], ["N", 0.5, 0.5, 0.526], ["N", 0.6667, 0.8333, 0.526], ["N", 0.5, 0.0, 0.526], ["N", 0.6667, 0.3333, 0.526], ["N", 0.8333, 0.6667, 0.526], ["N", 0.8333, 0.1667, 0.526], ["Ga", 0.0, 0.5, 0.4845], ["Ga", 0.1667, 0.8333, 0.4845], ["Ga", 0.0, 0.0, 0.4845], ["Ga", 0.1667, 0.3333, 0.4845], ["Ga", 0.3333, 0.6667, 0.4845], ["Ga", 0.3333, 0.1667, 0.4845], ["Ga", 0.5, 0.5, 0.4845], ["Ga", 0.6667, 0.8333, 0.4845], ["Ga", 0.5, 0.0, 0.4845], ["Ga", 0.6667, 0.3333, 0.4845], ["Ga", 0.8333, 0.6667, 0.4845], ["Ga", 0.8333, 0.1667, 0.4845], ["N", 0.1667, 0.6667, 0.4709], ["N", 0.3333, 1.0, 0.4709], ["N", 0.1667, 0.1667, 0.4709], ["N", 0.3333, 0.5, 0.4709], ["N", 0.5, 0.8333, 0.4709], ["N", 0.5, 0.3333, 0.4709], ["N", 0.6667, 0.6667, 0.4709], ["N", 0.8333, 1.0, 0.4709], ["N", 0.6667, 0.1667, 0.4709], ["N", 0.8333, 0.5, 0.4709], ["N", 0.0, 0.8333, 0.4709], ["N", 1.0, 0.3333, 0.4709], ["Ga", 0.1667, 0.6667, 0.4295], ["Ga", 0.3333, 1.0, 0.4295], ["Ga", 0.1667, 0.1667, 0.4295], ["Ga", 0.3333, 0.5, 0.4295], ["Ga", 0.5, 0.8333, 0.4295], ["Ga", 0.5, 0.3333, 0.4295], ["Ga", 0.6667, 0.6667, 0.4295], ["Ga", 0.8333, 1.0, 0.4295], ["Ga", 0.6667, 0.1667, 0.4295], ["Ga", 0.8333, 0.5, 0.4295], ["Ga", 0.0, 0.8333, 0.4295], ["Ga", 1.0, 0.3333, 0.4295], ["N", 0.0, 0.5, 0.4159], ["N", 0.1667, 0.8333, 0.4159], ["N", 0.0, 0.0, 0.4159], ["N", 0.1667, 0.3333, 0.4159], ["N", 0.3333, 0.6667, 0.4159], ["N", 0.3333, 0.1667, 0.4159], ["N", 0.5, 0.5, 0.4159], ["N", 0.6667, 0.8333, 0.4159], ["N", 0.5, 0.0, 0.4159], ["N", 0.6667, 0.3333, 0.4159], ["N", 0.8333, 0.6667, 0.4159], ["N", 0.8333, 0.1667, 0.4159], ["Ga", 0.0, 0.5, 0.3744], ["Ga", 0.1667, 0.8333, 0.3744], ["Ga", 0.0, 0.0, 0.3744], ["Ga", 0.1667, 0.3333, 0.3744], ["Ga", 0.3333, 0.6667, 0.3744], ["Ga", 0.3333, 0.1667, 0.3744], ["Ga", 0.5, 0.5, 0.3744], ["Ga", 0.6667, 0.8333, 0.3744], ["Ga", 0.5, 0.0, 0.3744], ["Ga", 0.6667, 0.3333, 0.3744], ["Ga", 0.8333, 0.6667, 0.3744], ["Ga", 0.8333, 0.1667, 0.3744], ["N", 0.1667, 0.6667, 0.3609], ["N", 0.3333, 1.0, 0.3609], ["N", 0.1667, 0.1667, 0.3609], ["N", 0.3333, 0.5, 0.3609], ["N", 0.5, 0.8333, 0.3609], ["N", 0.5, 0.3333, 0.3609], ["N", 0.6667, 0.6667, 0.3609], ["N", 0.8333, 1.0, 0.3609], ["N", 0.6667, 0.1667, 0.3609], ["N", 0.8333, 0.5, 0.3609], ["N", 0.0, 0.8333, 0.3609], ["N", 1.0, 0.3333, 0.3609], ["H", 0.3333, 1.0, 0.3393], ["H", 0.1667, 0.1667, 0.3393], ["H", 0.3333, 0.5, 0.3393], ["H", 0.5, 0.8333, 0.3393], ["H", 0.6667, 0.6667, 0.3393], ["H", 0.6667, 0.1667, 0.3393], ["H", 0.8333, 0.5, 0.3393], ["H", 0.0, 0.8333, 0.3393], ["H", 1.0, 0.3333, 0.3393], ["Ga", 0.007, 0.5051, 0.9977], ["Ga", 0.1608, 0.8364, 0.998], ["Ga", 0.0015, 0.0028, 0.0028], ["Ga", 0.1622, 0.3344, 0.0009], ["Ga", 0.3381, 0.6682, 0.9998], ["Ga", 0.3283, 0.1675, 0.9994], ["Ga", 0.4982, 0.4988, 0.0015], ["Ga", 0.6731, 0.8306, 0.0024], ["Ga", 0.4954, 0.9994, 0.0012], ["Ga", 0.6643, 0.3324, 0.0003], ["Ga", 0.8291, 0.6565, 0.9983], ["Ga", 0.8244, 0.1619, 0.9987], ["N", 0.1725, 0.6729, 0.012], ["N", 0.328, 0.0005, 0.0129], ["N", 0.1663, 0.1706, 0.0148], ["N", 0.3305, 0.5, 0.0135], ["N", 0.5041, 0.8341, 0.0131], ["N", 0.4965, 0.3315, 0.0136], ["N", 0.6673, 0.6612, 0.0146], ["N", 0.8331, 0.002, 0.0138], ["N", 0.6622, 0.165, 0.0138], ["N", 0.8364, 0.4969, 0.0131], ["N", 0.9929, 0.8292, 0.0131], ["N", 0.9928, 0.331, 0.0122], ["Ga", 0.1672, 0.6676, 0.0542], ["Ga", 0.3319, 1.0, 0.0547], ["Ga", 0.1675, 0.1677, 0.0557], ["Ga", 0.3329, 0.5001, 0.0552], ["Ga", 0.5003, 0.8333, 0.0551], ["Ga", 0.4996, 0.3326, 0.055], ["Ga", 0.6676, 0.6656, 0.0556], ["Ga", 0.8335, 0.0011, 0.0554], ["Ga", 0.6666, 0.1669, 0.0551], ["Ga", 0.8342, 0.4999, 0.0545], ["Ga", 0.9989, 0.8317, 0.0547], ["Ga", 0.9984, 0.3332, 0.0543], ["N", 0.0, 0.5, 0.0686], ["N", 0.1667, 0.8333, 0.0686], ["N", 0.0, 0.0, 0.0686], ["N", 0.1667, 0.3333, 0.0686], ["N", 0.3333, 0.6667, 0.0686], ["N", 0.3333, 0.1667, 0.0686], ["N", 0.5, 0.5, 0.0686], ["N", 0.6667, 0.8333, 0.0686], ["N", 0.5, 0.0, 0.0686], ["N", 0.6667, 0.3333, 0.0686], ["N", 0.8333, 0.6667, 0.0686], ["N", 0.8333, 0.1667, 0.0686], ["Ga", 0.0, 0.5, 0.1101], ["Ga", 0.1667, 0.8333, 0.1101], ["Ga", 0.0, 0.0, 0.1101], ["Ga", 0.1667, 0.3333, 0.1101], ["Ga", 0.3333, 0.6667, 0.1101], ["Ga", 0.3333, 0.1667, 0.1101], ["Ga", 0.5, 0.5, 0.1101], ["Ga", 0.6667, 0.8333, 0.1101], ["Ga", 0.5, 0.0, 0.1101], ["Ga", 0.6667, 0.3333, 0.1101], ["Ga", 0.8333, 0.6667, 0.1101], ["Ga", 0.8333, 0.1667, 0.1101], ["N", 0.1667, 0.6667, 0.1236], ["N", 0.3333, 1.0, 0.1236], ["N", 0.1667, 0.1667, 0.1236], ["N", 0.3333, 0.5, 0.1236], ["N", 0.5, 0.8333, 0.1236], ["N", 0.5, 0.3333, 0.1236], ["N", 0.6667, 0.6667, 0.1236], ["N", 0.8333, 1.0, 0.1236], ["N", 0.6667, 0.1667, 0.1236], ["N", 0.8333, 0.5, 0.1236], ["N", 0.0, 0.8333, 0.1236], ["N", 1.0, 0.3333, 0.1236], ["Ga", 0.1667, 0.6667, 0.1651], ["Ga", 0.3333, 1.0, 0.1651], ["Ga", 0.1667, 0.1667, 0.1651], ["Ga", 0.3333, 0.5, 0.1651], ["Ga", 0.5, 0.8333, 0.1651], ["Ga", 0.5, 0.3333, 0.1651], ["Ga", 0.6667, 0.6667, 0.1651], ["Ga", 0.8333, 1.0, 0.1651], ["Ga", 0.6667, 0.1667, 0.1651], ["Ga", 0.8333, 0.5, 0.1651], ["Ga", 0.0, 0.8333, 0.1651], ["Ga", 1.0, 0.3333, 0.1651], ["N", 0.0, 0.5, 0.1787], ["N", 0.1667, 0.8333, 0.1787], ["N", 0.0, 0.0, 0.1787], ["N", 0.1667, 0.3333, 0.1787], ["N", 0.3333, 0.6667, 0.1787], ["N", 0.3333, 0.1667, 0.1787], ["N", 0.5, 0.5, 0.1787], ["N", 0.6667, 0.8333, 0.1787], ["N", 0.5, 0.0, 0.1787], ["N", 0.6667, 0.3333, 0.1787], ["N", 0.8333, 0.6667, 0.1787], ["N", 0.8333, 0.1667, 0.1787], ["Ga", 0.0, 0.5, 0.2202], ["Ga", 0.1667, 0.8333, 0.2202], ["Ga", 0.0, 0.0, 0.2202], ["Ga", 0.1667, 0.3333, 0.2202], ["Ga", 0.3333, 0.6667, 0.2202], ["Ga", 0.3333, 0.1667, 0.2202], ["Ga", 0.5, 0.5, 0.2202], ["Ga", 0.6667, 0.8333, 0.2202], ["Ga", 0.5, 0.0, 0.2202], ["Ga", 0.6667, 0.3333, 0.2202], ["Ga", 0.8333, 0.6667, 0.2202], ["Ga", 0.8333, 0.1667, 0.2202], ["N", 0.1667, 0.6667, 0.2337], ["N", 0.3333, 1.0, 0.2337], ["N", 0.1667, 0.1667, 0.2337], ["N", 0.3333, 0.5, 0.2337], ["N", 0.5, 0.8333, 0.2337], ["N", 0.5, 0.3333, 0.2337], ["N", 0.6667, 0.6667, 0.2337], ["N", 0.8333, 1.0, 0.2337], ["N", 0.6667, 0.1667, 0.2337], ["N", 0.8333, 0.5, 0.2337], ["N", 0.0, 0.8333, 0.2337], ["N", 1.0, 0.3333, 0.2337], ["H", 0.3333, 1.0, 0.2553], ["H", 0.1667, 0.1667, 0.2553], ["H", 0.3333, 0.5, 0.2553], ["H", 0.5, 0.8333, 0.2553], ["H", 0.6667, 0.6667, 0.2553], ["H", 0.6667, 0.1667, 0.2553], ["H", 0.8333, 0.5, 0.2553], ["H", 0.0, 0.8333, 0.2553], ["H", 1.0, 0.3333, 0.2553], ["O", 0.4093, 0.041, 0.8545], ["O", 0.6023, 0.871, 0.9217], ["O", 0.0758, 0.9808, 0.8631], ["La", 0.208, 0.0713, 0.7238], ["Nb", 0.1747, 0.4894, 0.6529], ["Nb", 0.35, 0.5193, 0.7203], ["O", 0.5069, 0.5378, 0.6322], ["O", 0.9832, 0.3164, 0.7514], ["La", 0.4924, 0.3488, 0.9309], ["La", 0.547, 0.7352, 0.7842], ["Nb", 0.9196, 0.9079, 0.7712], ["O", 0.3499, 0.8585, 0.6834], ["O", 0.4233, 0.9515, 0.9075], ["O", 0.4302, 0.7934, 0.8331], ["O", 0.5315, 0.6385, 0.7324], ["O", 0.6288, 0.4301, 0.6956], ["O", 0.5492, 0.5929, 0.9086], ["O", 0.0809, 0.4722, 0.6868], ["O", 0.8141, 0.7687, 0.8883], ["Nb", 0.0043, 0.7876, 0.8646], ["Nb", 0.6724, 0.6008, 0.8738], ["O", 0.0024, 0.9135, 0.8049], ["O", 0.3524, 0.5429, 0.6806], ["La", 0.8311, 0.1167, 0.7264], ["La", 0.6545, 0.2487, 0.8627], ["La", 0.5077, 0.8015, 0.6621], ["O", 0.1814, 0.3423, 0.6351], ["O", 0.904, 0.3511, 0.8644], ["O", 0.4191, 0.1407, 0.6871], ["O", 0.7667, 0.1224, 0.96], ["O", 0.0172, 0.2699, 0.8181], ["O", 0.2948, 0.3378, 0.728], ["Nb", 0.9525, 0.3932, 0.8254], ["Nb", 0.542, 0.6918, 0.9411], ["La", 0.2411, 0.7585, 0.9314], ["O", 0.4665, 0.9738, 0.6348], ["O", 0.2625, 0.9626, 0.7624], ["O", 0.5679, 0.4031, 0.8456], ["Nb", 0.8618, 0.0261, 0.6592], ["O", 0.147, 0.3341, 0.961], ["La", 0.1602, 0.3216, 0.7772], ["O", 0.4634, 0.8634, 0.7649], ["O", 0.1401, 0.8443, 0.9593], ["O", 0.1591, 0.8451, 0.6351], ["O", 0.7094, 0.9839, 0.6846], ["O", 0.6878, 0.4601, 0.8956], ["O", 0.2957, 0.4293, 0.8596], ["Nb", 0.3322, 0.9865, 0.6613], ["O", 0.9848, 0.124, 0.6883], ["O", 0.8435, 0.8316, 0.6788], ["O", 0.4561, 0.2107, 0.7434], ["Nb", 0.4237, 0.4204, 0.8271], ["O", 0.7479, 0.459, 0.7475], ["O", 0.6656, 0.2066, 0.9134], ["O", 0.7601, 0.7103, 0.7733], ["O", 0.3068, 0.1898, 0.9606], ["O", 0.8638, 0.1658, 0.6351], ["O", 0.5523, 0.6238, 0.8478], ["O", 0.3347, 0.7039, 0.8835], ["La", 0.2464, 0.0054, 0.8165], ["O", 0.2711, 0.238, 0.8209], ["O", 0.1321, 0.5531, 0.8403], ["O", 0.7717, 0.9491, 0.7669], ["O", 0.04, 0.7366, 0.9008], ["Nb", 0.4535, 0.9112, 0.8684], ["La", 0.7525, 0.5165, 0.7984], ["O", 0.7579, 0.3212, 0.8188], ["O", 0.8322, 0.6368, 0.8464], ["O", 0.0255, 0.4857, 0.6313], ["Nb", 0.9831, 0.8054, 0.6604], ["Nb", 0.3113, 0.6064, 0.8482], ["O", 0.9997, 0.1137, 0.9126], ["O", 0.3356, 0.1413, 0.6333], ["O", 0.8743, 0.6601, 0.6332], ["O", 0.6266, 0.1288, 0.7391], ["La", 0.7642, 0.6715, 0.7185], ["O", 0.9785, 0.9664, 0.6348], ["O", 0.7998, 0.319, 0.7068], ["O", 0.6478, 0.3447, 0.6344], ["O", 0.4753, 0.9874, 0.9617], ["O", 0.3059, 0.6543, 0.6331], ["O", 0.6536, 0.3337, 0.9616], ["O", 0.2429, 0.5503, 0.7458], ["O", 0.0381, 0.5289, 0.9589], ["La", 0.9287, 0.8308, 0.9353], ["O", 0.8291, 0.6307, 0.9589], ["O", 0.5156, 0.4677, 0.7925], ["O", 0.4855, 0.0959, 0.7987], ["O", 0.9736, 0.5145, 0.7926], ["La", 0.8384, 0.4367, 0.6624], ["O", 0.6394, 0.0203, 0.8675], ["Nb", 0.6297, 0.3049, 0.7242], ["La", 0.0957, 0.2014, 0.8687], ["La", 0.846, 0.441, 0.9329], ["O", 0.9382, 0.6571, 0.688], ["O", 0.0194, 0.0274, 0.9639], ["La", 0.0057, 0.511, 0.7378], ["O", 0.3804, 0.6812, 0.9588], ["O", 0.059, 0.1005, 0.7576], ["O", 0.2694, 0.2636, 0.9089], ["O", 0.4994, 0.5179, 0.9622], ["O", 0.3423, 0.5371, 0.8092], ["O", 0.1365, 0.7927, 0.8417], ["O", 0.6998, 0.7977, 0.9636], ["La", 0.4514, 0.351, 0.6575], ["Nb", 0.4582, 0.0292, 0.7634], ["O", 0.9745, 0.8477, 0.738], ["Nb", 0.6148, 0.0428, 0.9341], ["Nb", 0.1421, 0.1912, 0.9404], ["O", 0.1484, 0.9459, 0.6811], ["O", 0.6933, 0.8738, 0.6329]]}, "structure_after_r2scan": {"lattice_angstrom": [[9.567, 5.524, 0.0], [-9.567, 5.524, 0.0], [0.0, 0.0, 47.188]], "sites_fractional": [["Ga", 0.0049, 0.4985, 0.5943], ["Ga", 0.1668, 0.834, 0.5954], ["Ga", 0.9995, 0.9959, 0.5949], ["Ga", 0.1708, 0.3317, 0.594], ["Ga", 0.3339, 0.6656, 0.5925], ["Ga", 0.3335, 0.1609, 0.5945], ["Ga", 0.506, 0.5066, 0.5937], ["Ga", 0.6734, 0.8365, 0.5947], ["Ga", 0.4981, 0.9972, 0.5961], ["Ga", 0.6617, 0.3308, 0.5959], ["Ga", 0.8373, 0.6642, 0.5944], ["Ga", 0.8364, 0.1651, 0.5953], ["N", 0.1667, 0.6676, 0.5812], ["N", 0.3337, 0.9961, 0.5805], ["N", 0.1667, 0.1638, 0.5818], ["N", 0.334, 0.4994, 0.5802], ["N", 0.5022, 0.8324, 0.5815], ["N", 0.4982, 0.3326, 0.581], ["N", 0.6753, 0.6714, 0.5806], ["N", 0.838, 0.0024, 0.5804], ["N", 0.6672, 0.1646, 0.5829], ["N", 0.8348, 0.4946, 0.5818], ["N", 0.0017, 0.8323, 0.5807], ["N", 0.0034, 0.3321, 0.5813], ["Ga", 0.1663, 0.6673, 0.5396], ["Ga", 0.3334, 0.9993, 0.5397], ["Ga", 0.1666, 0.166, 0.5399], ["Ga", 0.3335, 0.4996, 0.5392], ["Ga", 0.5009, 0.834, 0.5399], ["Ga", 0.4997, 0.3331, 0.5399], ["Ga", 0.6684, 0.6679, 0.5396], ["Ga", 0.8342, 0.0005, 0.5396], ["Ga", 0.6666, 0.1663, 0.5406], ["Ga", 0.8332, 0.499, 0.54], ["Ga", 0.0003, 0.8334, 0.5397], ["Ga", 0.0003, 0.3329, 0.5397], ["N", 0.0, 0.5, 0.526], ["N", 0.1667, 0.8333, 0.526], ["N", 0.0, 0.0, 0.526], ["N", 0.1667, 0.3333, 0.526], ["N", 0.3333, 0.6667, 0.526], ["N", 0.3333, 0.1667, 0.526], ["N", 0.5, 0.5, 0.526], ["N", 0.6667, 0.8333, 0.526], ["N", 0.5, 0.0, 0.526], ["N", 0.6667, 0.3333, 0.526], ["N", 0.8333, 0.6667, 0.526], ["N", 0.8333, 0.1667, 0.526], ["Ga", 0.0, 0.5, 0.4845], ["Ga", 0.1667, 0.8333, 0.4845], ["Ga", 0.0, 0.0, 0.4845], ["Ga", 0.1667, 0.3333, 0.4845], ["Ga", 0.3333, 0.6667, 0.4845], ["Ga", 0.3333, 0.1667, 0.4845], ["Ga", 0.5, 0.5, 0.4845], ["Ga", 0.6667, 0.8333, 0.4845], ["Ga", 0.5, 0.0, 0.4845], ["Ga", 0.6667, 0.3333, 0.4845], ["Ga", 0.8333, 0.6667, 0.4845], ["Ga", 0.8333, 0.1667, 0.4845], ["N", 0.1667, 0.6667, 0.4709], ["N", 0.3333, 1.0, 0.4709], ["N", 0.1667, 0.1667, 0.4709], ["N", 0.3333, 0.5, 0.4709], ["N", 0.5, 0.8333, 0.4709], ["N", 0.5, 0.3333, 0.4709], ["N", 0.6667, 0.6667, 0.4709], ["N", 0.8333, 1.0, 0.4709], ["N", 0.6667, 0.1667, 0.4709], ["N", 0.8333, 0.5, 0.4709], ["N", 0.0, 0.8333, 0.4709], ["N", 1.0, 0.3333, 0.4709], ["Ga", 0.1667, 0.6667, 0.4295], ["Ga", 0.3333, 1.0, 0.4295], ["Ga", 0.1667, 0.1667, 0.4295], ["Ga", 0.3333, 0.5, 0.4295], ["Ga", 0.5, 0.8333, 0.4295], ["Ga", 0.5, 0.3333, 0.4295], ["Ga", 0.6667, 0.6667, 0.4295], ["Ga", 0.8333, 1.0, 0.4295], ["Ga", 0.6667, 0.1667, 0.4295], ["Ga", 0.8333, 0.5, 0.4295], ["Ga", 0.0, 0.8333, 0.4295], ["Ga", 1.0, 0.3333, 0.4295], ["N", 0.0, 0.5, 0.4159], ["N", 0.1667, 0.8333, 0.4159], ["N", 0.0, 0.0, 0.4159], ["N", 0.1667, 0.3333, 0.4159], ["N", 0.3333, 0.6667, 0.4159], ["N", 0.3333, 0.1667, 0.4159], ["N", 0.5, 0.5, 0.4159], ["N", 0.6667, 0.8333, 0.4159], ["N", 0.5, 0.0, 0.4159], ["N", 0.6667, 0.3333, 0.4159], ["N", 0.8333, 0.6667, 0.4159], ["N", 0.8333, 0.1667, 0.4159], ["Ga", 0.0, 0.5, 0.3744], ["Ga", 0.1667, 0.8333, 0.3744], ["Ga", 0.0, 0.0, 0.3744], ["Ga", 0.1667, 0.3333, 0.3744], ["Ga", 0.3333, 0.6667, 0.3744], ["Ga", 0.3333, 0.1667, 0.3744], ["Ga", 0.5, 0.5, 0.3744], ["Ga", 0.6667, 0.8333, 0.3744], ["Ga", 0.5, 0.0, 0.3744], ["Ga", 0.6667, 0.3333, 0.3744], ["Ga", 0.8333, 0.6667, 0.3744], ["Ga", 0.8333, 0.1667, 0.3744], ["N", 0.1667, 0.6667, 0.3609], ["N", 0.3333, 1.0, 0.3609], ["N", 0.1667, 0.1667, 0.3609], ["N", 0.3333, 0.5, 0.3609], ["N", 0.5, 0.8333, 0.3609], ["N", 0.5, 0.3333, 0.3609], ["N", 0.6667, 0.6667, 0.3609], ["N", 0.8333, 1.0, 0.3609], ["N", 0.6667, 0.1667, 0.3609], ["N", 0.8333, 0.5, 0.3609], ["N", 0.0, 0.8333, 0.3609], ["N", 1.0, 0.3333, 0.3609], ["H", 0.3333, 1.0, 0.3393], ["H", 0.1667, 0.1667, 0.3393], ["H", 0.3333, 0.5, 0.3393], ["H", 0.5, 0.8333, 0.3393], ["H", 0.6667, 0.6667, 0.3393], ["H", 0.6667, 0.1667, 0.3393], ["H", 0.8333, 0.5, 0.3393], ["H", 0.0, 0.8333, 0.3393], ["H", 1.0, 0.3333, 0.3393], ["Ga", 0.007, 0.5068, 0.9981], ["Ga", 0.1605, 0.8374, 0.9982], ["Ga", 0.0022, 0.0051, 0.0024], ["Ga", 0.1614, 0.3357, 0.0009], ["Ga", 0.3361, 0.6698, 0.9994], ["Ga", 0.329, 0.1699, 0.9988], ["Ga", 0.4979, 0.5017, 0.0013], ["Ga", 0.6726, 0.8329, 0.0025], ["Ga", 0.4951, 0.0012, 0.0006], ["Ga", 0.6639, 0.3341, 0.9997], ["Ga", 0.8296, 0.6589, 0.9985], ["Ga", 0.8237, 0.1634, 0.9984], ["N", 0.1723, 0.6747, 0.0126], ["N", 0.3285, 0.003, 0.0128], ["N", 0.1673, 0.1727, 0.0147], ["N", 0.3298, 0.502, 0.0135], ["N", 0.5034, 0.8358, 0.013], ["N", 0.4967, 0.3342, 0.0133], ["N", 0.6672, 0.6636, 0.0146], ["N", 0.8334, 0.0041, 0.0138], ["N", 0.6615, 0.1664, 0.0136], ["N", 0.8356, 0.4979, 0.0132], ["N", 0.9933, 0.8317, 0.0133], ["N", 0.9922, 0.3318, 0.0124], ["Ga", 0.1673, 0.668, 0.0543], ["Ga", 0.332, 0.0004, 0.0545], ["Ga", 0.1677, 0.168, 0.0555], ["Ga", 0.3327, 0.5004, 0.0551], ["Ga", 0.5001, 0.8336, 0.0549], ["Ga", 0.4995, 0.3329, 0.0547], ["Ga", 0.6676, 0.6658, 0.0555], ["Ga", 0.8336, 0.0014, 0.0553], ["Ga", 0.6663, 0.167, 0.0548], ["Ga", 0.8339, 0.4998, 0.0544], ["Ga", 0.9988, 0.8321, 0.0547], ["Ga", 0.9981, 0.3331, 0.0543], ["N", 0.0, 0.5, 0.0686], ["N", 0.1667, 0.8333, 0.0686], ["N", 0.0, 0.0, 0.0686], ["N", 0.1667, 0.3333, 0.0686], ["N", 0.3333, 0.6667, 0.0686], ["N", 0.3333, 0.1667, 0.0686], ["N", 0.5, 0.5, 0.0686], ["N", 0.6667, 0.8333, 0.0686], ["N", 0.5, 0.0, 0.0686], ["N", 0.6667, 0.3333, 0.0686], ["N", 0.8333, 0.6667, 0.0686], ["N", 0.8333, 0.1667, 0.0686], ["Ga", 0.0, 0.5, 0.1101], ["Ga", 0.1667, 0.8333, 0.1101], ["Ga", 0.0, 0.0, 0.1101], ["Ga", 0.1667, 0.3333, 0.1101], ["Ga", 0.3333, 0.6667, 0.1101], ["Ga", 0.3333, 0.1667, 0.1101], ["Ga", 0.5, 0.5, 0.1101], ["Ga", 0.6667, 0.8333, 0.1101], ["Ga", 0.5, 0.0, 0.1101], ["Ga", 0.6667, 0.3333, 0.1101], ["Ga", 0.8333, 0.6667, 0.1101], ["Ga", 0.8333, 0.1667, 0.1101], ["N", 0.1667, 0.6667, 0.1236], ["N", 0.3333, 1.0, 0.1236], ["N", 0.1667, 0.1667, 0.1236], ["N", 0.3333, 0.5, 0.1236], ["N", 0.5, 0.8333, 0.1236], ["N", 0.5, 0.3333, 0.1236], ["N", 0.6667, 0.6667, 0.1236], ["N", 0.8333, 1.0, 0.1236], ["N", 0.6667, 0.1667, 0.1236], ["N", 0.8333, 0.5, 0.1236], ["N", 0.0, 0.8333, 0.1236], ["N", 1.0, 0.3333, 0.1236], ["Ga", 0.1667, 0.6667, 0.1651], ["Ga", 0.3333, 1.0, 0.1651], ["Ga", 0.1667, 0.1667, 0.1651], ["Ga", 0.3333, 0.5, 0.1651], ["Ga", 0.5, 0.8333, 0.1651], ["Ga", 0.5, 0.3333, 0.1651], ["Ga", 0.6667, 0.6667, 0.1651], ["Ga", 0.8333, 1.0, 0.1651], ["Ga", 0.6667, 0.1667, 0.1651], ["Ga", 0.8333, 0.5, 0.1651], ["Ga", 0.0, 0.8333, 0.1651], ["Ga", 1.0, 0.3333, 0.1651], ["N", 0.0, 0.5, 0.1787], ["N", 0.1667, 0.8333, 0.1787], ["N", 0.0, 0.0, 0.1787], ["N", 0.1667, 0.3333, 0.1787], ["N", 0.3333, 0.6667, 0.1787], ["N", 0.3333, 0.1667, 0.1787], ["N", 0.5, 0.5, 0.1787], ["N", 0.6667, 0.8333, 0.1787], ["N", 0.5, 0.0, 0.1787], ["N", 0.6667, 0.3333, 0.1787], ["N", 0.8333, 0.6667, 0.1787], ["N", 0.8333, 0.1667, 0.1787], ["Ga", 0.0, 0.5, 0.2202], ["Ga", 0.1667, 0.8333, 0.2202], ["Ga", 0.0, 0.0, 0.2202], ["Ga", 0.1667, 0.3333, 0.2202], ["Ga", 0.3333, 0.6667, 0.2202], ["Ga", 0.3333, 0.1667, 0.2202], ["Ga", 0.5, 0.5, 0.2202], ["Ga", 0.6667, 0.8333, 0.2202], ["Ga", 0.5, 0.0, 0.2202], ["Ga", 0.6667, 0.3333, 0.2202], ["Ga", 0.8333, 0.6667, 0.2202], ["Ga", 0.8333, 0.1667, 0.2202], ["N", 0.1667, 0.6667, 0.2337], ["N", 0.3333, 1.0, 0.2337], ["N", 0.1667, 0.1667, 0.2337], ["N", 0.3333, 0.5, 0.2337], ["N", 0.5, 0.8333, 0.2337], ["N", 0.5, 0.3333, 0.2337], ["N", 0.6667, 0.6667, 0.2337], ["N", 0.8333, 1.0, 0.2337], ["N", 0.6667, 0.1667, 0.2337], ["N", 0.8333, 0.5, 0.2337], ["N", 0.0, 0.8333, 0.2337], ["N", 1.0, 0.3333, 0.2337], ["H", 0.3333, 1.0, 0.2553], ["H", 0.1667, 0.1667, 0.2553], ["H", 0.3333, 0.5, 0.2553], ["H", 0.5, 0.8333, 0.2553], ["H", 0.6667, 0.6667, 0.2553], ["H", 0.6667, 0.1667, 0.2553], ["H", 0.8333, 0.5, 0.2553], ["H", 0.0, 0.8333, 0.2553], ["H", 1.0, 0.3333, 0.2553], ["O", 0.4059, 0.0654, 0.8527], ["O", 0.5952, 0.8787, 0.9221], ["O", 0.0648, 0.0032, 0.8545], ["La", 0.2094, 0.0841, 0.7223], ["Nb", 0.1934, 0.4943, 0.6538], ["Nb", 0.3234, 0.515, 0.7165], ["O", 0.5204, 0.5341, 0.6312], ["O", 0.9974, 0.3133, 0.75], ["La", 0.4987, 0.3636, 0.9297], ["La", 0.5284, 0.7258, 0.7772], ["Nb", 0.9202, 0.9225, 0.77], ["O", 0.3458, 0.8565, 0.6826], ["O", 0.4331, 0.9785, 0.906], ["O", 0.4275, 0.8092, 0.8318], ["O", 0.5141, 0.6433, 0.7259], ["O", 0.633, 0.4321, 0.6955], ["O", 0.5527, 0.6062, 0.9093], ["O", 0.1453, 0.4957, 0.694], ["O", 0.8218, 0.7936, 0.8882], ["Nb", 0.0085, 0.8155, 0.8631], ["Nb", 0.6789, 0.6192, 0.8757], ["O", 0.9723, 0.8417, 0.7997], ["O", 0.3738, 0.5393, 0.676], ["La", 0.8285, 0.1245, 0.7252], ["La", 0.6596, 0.27, 0.8624], ["La", 0.5109, 0.8063, 0.6633], ["O", 0.1922, 0.3474, 0.6348], ["O", 0.9152, 0.3556, 0.8643], ["O", 0.4029, 0.1361, 0.6867], ["O", 0.7667, 0.13, 0.9598], ["O", 0.0155, 0.2791, 0.8177], ["O", 0.2815, 0.3389, 0.7262], ["Nb", 0.9592, 0.408, 0.8256], ["Nb", 0.5387, 0.7007, 0.9416], ["La", 0.2557, 0.7879, 0.9298], ["O", 0.4642, 0.9738, 0.6347], ["O", 0.2644, 0.9635, 0.7565], ["O", 0.5456, 0.4098, 0.8573], ["Nb", 0.8628, 0.03, 0.6585], ["O", 0.1449, 0.3354, 0.9613], ["La", 0.1719, 0.3346, 0.7789], ["O", 0.4784, 0.883, 0.7607], ["O", 0.1422, 0.8491, 0.9598], ["O", 0.1561, 0.8452, 0.6347], ["O", 0.711, 0.9914, 0.6842], ["O", 0.7131, 0.4917, 0.8994], ["O", 0.2945, 0.4504, 0.8605], ["Nb", 0.3265, 0.9846, 0.6607], ["O", 0.9875, 0.1327, 0.687], ["O", 0.8345, 0.8323, 0.6764], ["O", 0.4661, 0.2293, 0.7429], ["Nb", 0.4378, 0.4414, 0.8298], ["O", 0.7643, 0.484, 0.748], ["O", 0.6803, 0.2184, 0.9119], ["O", 0.7474, 0.7251, 0.7659], ["O", 0.3112, 0.1956, 0.9601], ["O", 0.8661, 0.1684, 0.6343], ["O", 0.5594, 0.6432, 0.8501], ["O", 0.3315, 0.7251, 0.8822], ["La", 0.229, 0.0203, 0.8115], ["O", 0.2835, 0.2621, 0.8213], ["O", 0.1332, 0.5712, 0.8391], ["O", 0.7936, 0.9856, 0.77], ["O", 0.0637, 0.7887, 0.8995], ["Nb", 0.4483, 0.9339, 0.8652], ["La", 0.8051, 0.5837, 0.7972], ["O", 0.7706, 0.3674, 0.8206], ["O", 0.8363, 0.6486, 0.8485], ["O", 0.0337, 0.4867, 0.6346], ["Nb", 0.98, 0.8082, 0.6598], ["Nb", 0.3135, 0.6256, 0.8479], ["O", 0.0082, 0.1156, 0.912], ["O", 0.333, 0.1418, 0.633], ["O", 0.8746, 0.6589, 0.6328], ["O", 0.6377, 0.1497, 0.7395], ["La", 0.7541, 0.6802, 0.7163], ["O", 0.9789, 0.9701, 0.6342], ["O", 0.8177, 0.3395, 0.7076], ["O", 0.6473, 0.3398, 0.6346], ["O", 0.4733, 0.9929, 0.9612], ["O", 0.3128, 0.653, 0.6324], ["O", 0.6517, 0.3337, 0.961], ["O", 0.2578, 0.5609, 0.7496], ["O", 0.0383, 0.5309, 0.9599], ["La", 0.9272, 0.8358, 0.9353], ["O", 0.8303, 0.6364, 0.9597], ["O", 0.5538, 0.4923, 0.7989], ["O", 0.4677, 0.0946, 0.7972], ["O", 0.9907, 0.5242, 0.79], ["La", 0.8332, 0.4436, 0.6622], ["O", 0.6341, 0.039, 0.8642], ["Nb", 0.6459, 0.3259, 0.7264], ["La", 0.0977, 0.2224, 0.8684], ["La", 0.8517, 0.4436, 0.9334], ["O", 0.9359, 0.6636, 0.688], ["O", 0.022, 0.0317, 0.9638], ["La", 0.0168, 0.515, 0.7392], ["O", 0.3749, 0.6873, 0.959], ["O", 0.1054, 0.0976, 0.7713], ["O", 0.2752, 0.2805, 0.9093], ["O", 0.4983, 0.526, 0.9623], ["O", 0.3535, 0.5497, 0.8094], ["O", 0.1438, 0.8182, 0.8414], ["O", 0.6976, 0.8061, 0.9636], ["La", 0.4484, 0.3517, 0.6577], ["Nb", 0.4588, 0.0407, 0.7612], ["O", 0.9582, 0.8991, 0.7323], ["Nb", 0.6158, 0.0546, 0.9335], ["Nb", 0.1482, 0.1978, 0.9403], ["O", 0.1421, 0.9441, 0.6809], ["O", 0.6904, 0.8783, 0.6325]]}, "definitions": "The barrier for holes is the channel's valence edge less the insulator's, and that for electrons is the insulator's conduction edge less the channel's. By our own rule, the glass's valence edge passes over one filled level for every 20 anions, which in oxides usually puts it 0.2 to 0.7 eV under the highest, and with nitrogen can put it further. Its conduction edge passes over up to as many empty levels that are spread over fewer than ten atoms.", "run_times": ["r²SCAN and HSE06 on the channel's crystal (4 atoms): 11 s on 16 vCPUs (Intel Xeon).", "melt, quench and vibrations of the glass with PET-MAD, 6 runs (96 atoms): 1,830 to 2,358 s each on 4 vCPUs (AMD EPYC).", "r²SCAN relaxation of the glass in the DFT code, 6 runs (96 atoms): 200 to 916 s each on 16 vCPUs (AMD EPYC).", "levels of the glass in the DFT code, once with HSE06 and twice with dielectric-dependent PBE0, 6 runs (96 atoms): 263 to 400 s each on 16 vCPUs (AMD EPYC, Intel Xeon).", "melt and quench of the insulator on the channel with PET-MAD, 10 runs (279 atoms): 1,415 to 2,935 s each on 16 vCPUs (AMD EPYC).", "r²SCAN relaxation of the stack in the DFT code, 10 runs (369 atoms): 418 to 813 s each on 16 vCPUs (AMD EPYC)."]}